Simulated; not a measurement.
{"series": "MoI4* + SiH3* → MoI3* + SiH3I*, on the clean faces of conductors", "what_changes": "the face", "about": "These values are gathered from the members' own records, and the series may have further members that aren't given here. A pair of members is compared in the methods that have both. The methods disagree on it if two put it in opposite orders, each by more than any stated margin, and it's otherwise too close to tell if one is within that margin. Signs are counted likewise. A percentage is null where the mean size is within the margin. Agreement between methods doesn't show that they're right.", "quantities": [{"quantity": "the reaction's energy, in eV", "methods_and_checks": ["Plane-wave PAW DFT. rev-vdW-DF2 made the structures and vibrations, from starts that learned potentials proposed, and r²SCAN+rVV10, optB88-vdW and RPBE are single points on those structures. optB88-vdW is close kin to rev-vdW-DF2, so their agreement shows little, and RPBE has no dispersion, so it binds large fragments too weakly. A star marks what is adsorbed. Each fragment is alone in its cell on a clean face, where a film that grows is crowded and rough. Energies are electronic, with no zero-point energy unless they say so. Against 9 binding energies of H, O and small molecules on Ru, Rh and Ir, derived from measurements, the mean absolute error was 0.33 eV (29% of the mean size) in rev-vdW-DF2, 0.49 (43%) in r²SCAN+rVV10, 0.33 (29%) in optB88-vdW and 0.29 (25%) in RPBE. In rev-vdW-DF2, all of them were too strong. RPBE's error is mostly that of NH₃ and two alkanes, which it binds too weakly or not at all. In rev-vdW-DF2, 7 differences between them of over 0.2 eV (0.61 on average) were 25% off, and 100% had the right sign. So rev-vdW-DF2 missed our pass mark (0.2 eV and 25%, with differences under 50% off and 85% right in sign). Trends between faces are barely tested. No measured case had a halogen, a precursor or a large ligand, or was on Mo or a compound. In all 26 whole reactions that were checked against tabulated enthalpies (of metal halides, carbonyls and RuO₄), all four methods put the way from the gaseous precursor to the film too far uphill, by a mean 1.6 to 1.9 eV a molecule (47% to 57% of the mean size). Their spread doesn't show this error, and how it's shared among the steps is unknown."], "members": [{"member": "Mo₃Si(110)", "rev-vdW-DF2": -0.64, "r²SCAN+rVV10": -0.63, "optB88-vdW": -0.6, "RPBE": -0.68}, {"member": "Mo₅Si₃(110)", "rev-vdW-DF2": -1.14, "r²SCAN+rVV10": -1.3, "optB88-vdW": -0.94, "RPBE": -1.07}, {"member": "hexagonal MoSi₂(10-11)", "note": "SiH3I* is taken as it lands from the gas, with no full bond from its Si to the slab. A form with one may be much lower, and may be the one in which it lands on another face. MoI4* moves an atom of the slab by 1.04 Å, so it doesn't simply lie on the face as that was cut. MoI3* moves an atom of the slab by 1.04 Å, so it doesn't simply lie on the face as that was cut.", "rev-vdW-DF2": 0.68, "r²SCAN+rVV10": 0.78, "optB88-vdW": 0.43, "RPBE": 0.23}, {"member": "tetragonal MoSi₂(110)", "rev-vdW-DF2": 0.33, "r²SCAN+rVV10": 0.52, "optB88-vdW": 0.31, "RPBE": 0.22}, {"member": "tetragonal MoSi₂(112)", "note": "SiH3I* is taken as it lands from the gas, with no full bond from its Si to the slab. A form with one may be much lower, and may be the one in which it lands on another face.", "rev-vdW-DF2": -0.69, "r²SCAN+rVV10": -0.61, "optB88-vdW": -0.55, "RPBE": -0.83}], "agreement": {"margin": 0.05, "all methods but RPBE": {"on_each_member's_sign": {"agree": 5, "disagree": 0}, "on_each_pair's_order": {"agree": 9, "disagree": 0, "too_close_to_tell": 1}}, "all methods": {"on_each_member's_sign": {"agree": 5, "disagree": 0}, "on_each_pair's_order": {"agree": 8, "disagree": 0, "too_close_to_tell": 2}}, "r²SCAN+rVV10 against rev-vdW-DF2": {"on_each_member's_sign": {"agree": 5, "disagree": 0}, "on_each_pair's_order": {"agree": 9, "disagree": 0, "too_close_to_tell": 1}, "mean_difference": 0.044, "mean_absolute_difference_as_percent_of_the_mean_size": 15.5, "mean_absolute_difference_in_changes_between_members_as_percent_of_their_mean_size": 17.0}, "optB88-vdW against rev-vdW-DF2": {"on_each_member's_sign": {"agree": 5, "disagree": 0}, "on_each_pair's_order": {"agree": 9, "disagree": 0, "too_close_to_tell": 1}, "mean_difference": 0.022, "mean_absolute_difference_as_percent_of_the_mean_size": 18.7, "mean_absolute_difference_in_changes_between_members_as_percent_of_their_mean_size": 22.7}, "RPBE against rev-vdW-DF2": {"on_each_member's_sign": {"agree": 5, "disagree": 0}, "on_each_pair's_order": {"agree": 8, "disagree": 0, "too_close_to_tell": 2}, "mean_difference": -0.134, "mean_absolute_difference_as_percent_of_the_mean_size": 23.3, "mean_absolute_difference_in_changes_between_members_as_percent_of_their_mean_size": 24.5}}}, {"quantity": "the barrier, as the rise from the reactants to the highest of them, the top and the products, in eV", "methods_and_checks": ["Plane-wave PAW DFT. rev-vdW-DF2 made the structures and vibrations, from starts that learned potentials proposed, and r²SCAN+rVV10, optB88-vdW and RPBE are single points on those structures. optB88-vdW is close kin to rev-vdW-DF2, so their agreement shows little, and RPBE has no dispersion, so it binds large fragments too weakly. A star marks what is adsorbed. Each fragment is alone in its cell on a clean face, where a film that grows is crowded and rough. Energies are electronic, with no zero-point energy unless they say so. Against 15 barriers of small molecules on Ru, Rh, Ir and NiAl, derived from measurements (three are those of functionals that match molecular beams, one of them RPBE), the mean absolute error was 0.41 eV (46% of the mean size) in rev-vdW-DF2, 0.50 (55%) in r²SCAN+rVV10, 0.35 (39%) in optB88-vdW and 0.16 (18%) in RPBE. On average rev-vdW-DF2 put the 7 from the gas 0.56 eV (77%) too low, the 5 splittings on the surface 0.29 eV (31%) too low and the 3 recombinations 0.28 eV (22%) too high. In rev-vdW-DF2, 29 differences between them of over 0.2 eV (0.87 on average) were 58% off, and 86% had the right sign. So rev-vdW-DF2 missed our pass mark (0.2 eV and 25%, with differences under 50% off and 85% right in sign). RPBE met it. Trends between faces are barely tested. No measured case had a halogen, a precursor or a large ligand, or was on Mo or a silicide. In all 26 whole reactions that were checked against tabulated enthalpies (of metal halides, carbonyls and RuO₄), all four methods put the way from the gaseous precursor to the film too far uphill, by a mean 1.6 to 1.9 eV a molecule (47% to 57% of the mean size). Their spread doesn't show this error, and how it's shared among the steps is unknown."], "members": [{"member": "Mo₃Si(110)", "note": "On the lowest proposed path DFT couldn't converge this step's saddle, so the barrier is only an estimate, which may be too high or too low. The minimum just before the top, with the reactants side by side, lies 0.10 eV below them apart, so the barrier from there is that much higher.", "r²SCAN+rVV10": 1.15, "optB88-vdW": 1.06, "RPBE": 1.01}, {"member": "Mo₅Si₃(110)", "note": "On the lowest proposed path DFT couldn't converge this step's saddle, so the barrier is only an estimate, which may be too high or too low.", "rev-vdW-DF2": 0.88, "r²SCAN+rVV10": 0.91, "optB88-vdW": 1.02, "RPBE": 1.32}, {"member": "hexagonal MoSi₂(10-11)", "note": "On the lowest proposed path DFT couldn't converge this step's saddle, so the barrier is only an estimate, which may be too high or too low. Further bonds part past its top. SiH3I* is taken as it lands from the gas, with no full bond from its Si to the slab. A form with one may be much lower, and may be the one in which it lands on another face. MoI4* moves an atom of the slab by 1.04 Å, so it doesn't simply lie on the face as that was cut. MoI3* moves an atom of the slab by 1.04 Å, so it doesn't simply lie on the face as that was cut. The top moves an atom of the slab by 0.8 Å, so it doesn't simply lie on the face as that was cut. ", "rev-vdW-DF2": 1.34, "r²SCAN+rVV10": 1.54, "optB88-vdW": 1.34, "RPBE": 1.4}, {"member": "tetragonal MoSi₂(110)", "rev-vdW-DF2": 0.52, "r²SCAN+rVV10": 0.52, "optB88-vdW": 0.52, "RPBE": 0.59}, {"member": "tetragonal MoSi₂(112)", "note": "On the lowest proposed path DFT found no saddle, and its start relaxed straight to the products. Further bonds part past its top. SiH3I* is taken as it lands from the gas, with no full bond from its Si to the slab. A form with one may be much lower, and may be the one in which it lands on another face. ", "r²SCAN+rVV10": 0.42, "optB88-vdW": 0.45, "RPBE": 0.61}]}]}